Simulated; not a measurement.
{"formula": "CrIrPd2", "space_group": "P4/mmm", "property": "Mössbauer parameters", "of": {"nucleus": "193Ir"}, "method": {"name": "r²SCAN", "program": "dft", "known_error": "These runs use the DFT code's usual PAW data, as the ground state did."}, "notes": ["The hyperfine field rests on the calculated magnetic order, leaves out its orbital and dipolar parts, which can be as large, and isn't given as a value. It has hardly been tested at this nucleus, and may be several times off.", "Spin–orbit coupling is left out, which can move the gradients at and beside Ir. In our tests it moved some heavy elements' by next to nothing, and Bi's in Bi₂Se₃ by over half.", "The gradients are those of the magnetic state, whose order, uneven filling of the orbitals or slight distortion can give a site a gradient or an asymmetry that the structure's symmetry forbids.", "The line was fitted to shifts from −2.26 to +0.26 mm/s, so one outside that range may be further off.", "The remaining notes are on the crystal's structure and ground state.", "r²SCAN puts the magnetic metals Cr, Fe and Co too low in energy beside many of their compounds, so one that has been made can seem unstable, most of all where that element is among its competing phases.", "r²SCAN can give a metal moments that are too large, or that the real one lacks, and can choose the wrong order."], "structure": {"cell": {"a": 3.848, "c": 3.887}, "sites": [["Cr", "1a", 0, 0, 0], ["Ir", "1c", 0.5, 0.5, 0], ["Pd", "2e", 0, 0.5, 0.5]], "relaxed_in": "r²SCAN", "starting_structure": "a guess, made by putting other elements into a known structure and scaling its cell"}, "values": {"sites": {"Ir": {"isomer_shift_mm_per_s": 0.35, "quadrupole_splitting_mm_per_s": -0.53, "Vzz_1e21_V_per_m2": -3.44, "asymmetry": 0, "Vzz_axis": "along c", "contact_hyperfine_field_T": null}}}, "ground_state": {"method": "r²SCAN", "program": "dft", "energy_above_hull_meV_per_atom": 152, "magnetic_order": "antiferromagnetic"}, "notes_on_the_results": {"notes": ["The parameters are for atoms at rest. Velocities are for the γ ray of 73 keV. The splitting has the sign of eQVzz, for the ground level's tabulated quadrupole moment Q of +751 mb (Stone, IAEA, INDC(NDS)-0833, 2021).", "At Ir the calculation gives a contact hyperfine field of zero.", "By Löwdin's projections in the DFT code, Ir's d orbitals hold 8.06 electrons, and dxy + dx²−y² − (dxz + dyz)/2 − dz² is +0.09, with z along the axis of Vzz. These counts move charge from anions to cations, so they compare only between sites with like neighbours, and to about 0.03 electron. A positive imbalance makes Vzz more positive, but uneven p orbitals, which aren't counted, often outweigh it.", "The isomer shift is against Ir metal, from the density at the nucleus by a straight line that is fitted to the measured shifts of 7 sites. So few sites make the known error itself unsure, and five of them are complex ions, which we calculated in salts of our own choice."]}, "run_times": {"this_property": ["r²SCAN single point with electric field gradients, 3 runs (8 atoms, 15×15×15 k-mesh, spin-polarised): 37 to 42 s each on 16 vCPUs (Intel Xeon), summing to 2.0 min.", "r²SCAN search for the lowest filling of the orbitals with electric field gradients (8 atoms, 15×15×15 k-mesh, spin-polarised): 2.1 min on 16 vCPUs (Intel Xeon).", "r²SCAN single point with electric field gradients on a coarser k-mesh as a check, 3 runs (8 atoms, 12×12×12 k-mesh, spin-polarised): 87 s to 4.9 min each on 4 vCPUs (Intel Xeon), summing to 11 min.", "r²SCAN search for the lowest filling of the orbitals with electric field gradients on a coarser k-mesh as a check (8 atoms, 12×12×12 k-mesh, spin-polarised): 2.0 min on 4 vCPUs (Intel Xeon).", "r²SCAN single point (8 atoms, 9×9×9 k-mesh, spin-polarised): 35 s on 4 vCPUs (AMD EPYC).", "Together these used 2.0 vCPU-hours."]}}